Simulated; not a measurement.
{"material": "I4/mcm Ta₂B(001) on Fm-3m Cu(100)", "family": "joints between two conductors", "design": {"substrate": "Cu", "film": "Ta2B", "fit": 1}, "method": "One abrupt interface between two stoichiometric slabs in vacuum, at 0 K, with the film strained to the substrate. Indices are on the axes of each space group's standard setting. Each crystal was relaxed beforehand in r²SCAN+rVV10 in VASP. The learned potential PET-MAD ranked its faces and endings, and with D3 chose the arrangement, and but for magnetic metals and some other magnets set the film's thinning and inner displacements and each slab's far face, which DFT holds as they are. r²SCAN+rVV10 in our DFT code (PAW, 480 eV, dipole correction) relaxed up to 6 Å on each side of the interface, and the same atoms of each slab alone, for up to three pairs of endings. The values are those of the pair with the highest work of separation less the cost of its two cuts, which is the potential's less what the bare slabs gain in DFT.", "check_against_measurements": {"summary": "The works were compared with published values for 30 pairs. The 6 pairs of solid elements, whose values rest on estimated surface energies, were 0.27 J/m² off (root mean square), but the 24 of a metal on a carbide, nitride or boride, mostly measured as liquid drops and then raised by 28% (the median by which the solid metals' calculated surface energies exceed their liquids' measured surface tensions), were 1.3 J/m² too high on average, and their differences hardly beat predicting none (1.15 against 1.26 J/m²). The work functions of 41 faces, nearly all of elements, were 0.31 eV off, and 0.11 eV too low on average. Works between other compounds, and the distance, are unchecked. About a fifth of the library was added after this comparison: most of its magnets, ordered alloys and semimetals, every crystal of over 24 atoms, and those with Pr, Nd or a noble gas.", "properties": {"work of separation": {"bar": "missed, with an error in a change of 1.18 J/m², against a bar of 0.45 and 1.44 for predicting no change", "least_change_taken_as_resolved": "1.45 J/m²"}, "contact potential": {"bar": "missed, with an error in a change of 0.41 eV, against a bar of 0.30 and 0.82 for predicting no change", "least_change_taken_as_resolved": "0.45 eV"}}}, "warnings": ["Nothing tests how far the two crystals would react in time, or whether this interface could be grown. Other faces, endings or oxygen contents can give very different values."], "substrate": {"formula": "Cu", "space_group": "Fm-3m", "lattice_lengths_A": [3.569, 3.569, 3.569], "face": "(100)", "cells_in_the_ending": 1, "outer_planes_before_relaxing": "Cu, Cu at 1.8 Å", "bare_work_function_eV": 4.6}, "film": {"formula": "Ta2B", "space_group": "I4/mcm", "lattice_lengths_A": [5.768, 5.768, 4.861], "face": "(001)", "cells_in_the_ending": 1, "outer_planes_before_relaxing": "B, Ta₄ at 1.2 Å, B₂ at 2.4 Å (the cut goes through a plane of B₂, and leaves it partly filled, with B)", "on_the_relaxed_bare_face": "each element's outermost atom lies at a depth of 0.0 Å for B and 0.7 Å for Ta", "note": "The lattice lengths are the unstrained crystal's, and the bare levels the strained film's.", "bare_work_function_eV": 5.28}, "fit": "1 cell of Ta₂B(001) on 5 of Cu(100), with [100] along [01-3], in 31.9 Å² and 65 atoms; the film is strained by −2.2% and −2.2% in the plane and +1.9% along its normal", "values": {"work_of_separation_J_per_m2": 4.73, "shortest_distance_across_A": 2.23, "contact_potential_eV": 0.68}, "standard_errors": {}, "definitions": {"work_of_separation_J_per_m2": "The energy to part the interface into two relaxed slabs, with the film still strained.", "shortest_distance_across_A": "The shortest distance between an atom of the substrate and one of the film.", "contact_potential_eV": "The film's work function less the substrate's, on the bare faces that join."}, "search": ["the learned potential PET-MAD, with D3's dispersion, relaxed 32 placings of 3 pairs of endings, and has a work of separation of 5.08 J/m² for this one", "Ta₂B ends, before relaxing and in one cell of its face, in B, Ta₄ at 1.2 Å, B₂ at 2.4 Å (the cut goes through a plane of B₂, and leaves it partly filled, with B)"], "other_endings": ["in the same DFT with Ta₂B ending in Ta₄, B₂ at 1.2 Å, Ta₄ at 2.4 Å, which ranks 0.35 J/m² behind: contact potential +0.49 eV and work of separation 4.44 J/m², with a bare work function of 5.09 eV for Ta₂B and Ta–Cu nearest across (its joined cell's furthest atom, of Cu, moved 0.10 Å)", "in the same DFT with Ta₂B ending in B₂, Ta₄ at 1.2 Å, B₂ at 2.4 Å, which ranks 0.74 J/m² behind: contact potential +0.91 eV and work of separation 4.08 J/m², with a bare work function of 5.51 eV for Ta₂B and B–Cu nearest across (its joined cell's furthest atom, of B, moved 0.72 Å)"], "bonding": "shortest distance across 2.23 Å (B–Cu, the film's atom first); contacts within 1.17 times their covalent radii and 0.7 Å of both atoms' shortest: B–Cu 12.6 per nm² at 2.23 Å, Ta–Cu 37.7 per nm² at 2.67–2.85 Å", "structure": {"cell_A": [[2.524, 5.048, 0.0], [-5.048, 2.524, 0.0], [0.0, 0.0, 38.4]], "symbols": "Cu Cu Cu Cu Cu Cu Cu Cu Cu Cu Cu Cu Cu Cu Cu Cu Cu Cu Cu Cu Cu Cu Cu Cu Cu Cu Cu Cu Cu Cu Cu Cu Cu Cu Cu B Ta Ta Ta Ta B B Ta Ta Ta Ta B B Ta Ta Ta Ta B B Ta Ta Ta Ta B B Ta Ta Ta Ta B", "substrate_atoms": 35, "positions_from_the_learned_potential_A": [[-2.52, 2.52, 7.62], [-1.26, 3.78, 9.34], [-2.52, 2.52, 11.12], [-1.26, 3.79, 12.87], [-2.53, 2.52, 14.62], [-1.27, 3.8, 16.36], [-2.55, 2.54, 18.1], [-2.52, 5.05, 7.62], [-1.26, 6.31, 9.34], [-2.52, 5.05, 11.12], [-1.26, 6.31, 12.87], [-2.52, 5.05, 14.6], [-1.28, 6.3, 16.36], [-2.52, 5.05, 18.25], [-2.52, 7.57, 7.62], [-3.79, 3.78, 9.34], [-5.05, 2.52, 11.12], [-3.79, 3.79, 12.87], [-5.05, 2.52, 14.62], [-3.77, 3.8, 16.36], [-2.5, 7.56, 18.1], [0.0, 2.52, 7.62], [1.26, 3.78, 9.34], [0.0, 2.52, 11.12], [1.26, 3.79, 12.87], [-0.0, 2.53, 14.62], [1.27, 3.77, 16.36], [0.01, 2.54, 18.1], [0.0, 5.05, 7.62], [-1.26, 1.26, 9.34], [0.0, 5.05, 11.12], [-1.26, 1.26, 12.87], [0.0, 5.05, 14.62], [-1.26, 1.26, 16.35], [-0.01, 5.02, 18.1], [-1.27, 1.26, 30.78], [1.29, 4.18, 30.14], [-1.29, 3.4, 30.14], [-0.87, 6.28, 30.14], [-4.18, 3.82, 30.14], [-2.53, 5.05, 28.82], [-1.26, 1.26, 29.01], [-2.5, 2.93, 27.68], [-2.55, 7.17, 27.68], [0.4, 2.49, 27.68], [-0.4, 5.07, 27.68], [-1.26, 1.26, 26.33], [-2.53, 5.05, 26.48], [1.26, 4.21, 25.2], [-1.27, 3.36, 25.2], [-0.84, 6.31, 25.2], [-4.21, 3.79, 25.2], [-2.52, 5.05, 23.75], [-1.26, 1.26, 24.14], [-2.49, 2.88, 22.73], [-2.56, 7.22, 22.73], [0.35, 2.49, 22.73], [-0.35, 5.08, 22.73], [-1.26, 1.26, 21.26], [-2.52, 5.05, 21.73], [1.31, 4.13, 20.27], [-1.31, 3.44, 20.27], [-0.92, 6.26, 20.27], [-4.13, 3.83, 20.27], [-1.26, 1.26, 19.42]], "relaxed_positions_A": [[-2.52, 2.52, 7.62], [-1.26, 3.78, 9.34], [-2.52, 2.52, 11.12], [-1.26, 3.79, 12.87], [-2.52, 2.52, 14.65], [-1.27, 3.8, 16.41], [-2.55, 2.54, 18.17], [-2.52, 5.05, 7.62], [-1.26, 6.31, 9.34], [-2.52, 5.05, 11.12], [-1.26, 6.31, 12.87], [-2.52, 5.05, 14.63], [-1.27, 6.3, 16.41], [-2.52, 5.05, 18.33], [-2.52, 7.57, 7.62], [-3.79, 3.78, 9.34], [-5.05, 2.52, 11.12], [-3.79, 3.79, 12.87], [-5.05, 2.53, 14.65], [-3.77, 3.8, 16.41], [-2.5, 7.56, 18.17], [0.0, 2.52, 7.62], [1.26, 3.78, 9.34], [0.0, 2.52, 11.12], [1.26, 3.79, 12.87], [-0.0, 2.52, 14.65], [1.27, 3.77, 16.41], [0.01, 2.55, 18.17], [0.0, 5.05, 7.62], [-1.26, 1.26, 9.34], [0.0, 5.05, 11.12], [-1.26, 1.26, 12.87], [0.0, 5.05, 14.65], [-1.26, 1.26, 16.4], [-0.01, 5.02, 18.17], [-1.26, 1.26, 30.85], [1.29, 4.18, 30.21], [-1.29, 3.4, 30.21], [-0.87, 6.28, 30.21], [-4.18, 3.82, 30.21], [-2.53, 5.05, 28.89], [-1.26, 1.26, 29.08], [-2.49, 2.93, 27.75], [-2.55, 7.17, 27.75], [0.4, 2.49, 27.75], [-0.4, 5.08, 27.75], [-1.26, 1.26, 26.4], [-2.53, 5.05, 26.56], [1.27, 4.21, 25.27], [-1.26, 3.36, 25.27], [-0.84, 6.31, 25.27], [-4.21, 3.79, 25.27], [-2.52, 5.05, 23.84], [-1.26, 1.26, 24.16], [-2.5, 2.88, 22.81], [-2.55, 7.21, 22.81], [0.36, 2.5, 22.81], [-0.36, 5.07, 22.81], [-1.26, 1.26, 21.32], [-2.52, 5.05, 21.77], [1.3, 4.12, 20.34], [-1.3, 3.45, 20.34], [-0.93, 6.27, 20.34], [-4.12, 3.82, 20.34], [-1.26, 1.26, 19.46]], "largest_force_eV_per_A": 0.036}, "run_times": ["structure search with the learned potential PET-MAD and D3 (65 atoms): 130 s on 16 vCPUs (AMD EPYC).", "r²SCAN+rVV10 relaxation of a slab in our DFT code, 7 runs (30 to 65 atoms): 45 to 213 s each on 16 vCPUs (AMD EPYC, Intel Xeon).", "r²SCAN+rVV10 single point of a slab in our DFT code, 7 runs (30 to 65 atoms): 22 to 154 s each on 16 vCPUs (AMD EPYC)."]}